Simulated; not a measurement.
{"formula": "Hf5Sn3", "space_group": "P6_3/mcm", "property": "an error bar on a formation energy", "method": {"name": "BEEF-vdW's ensemble, starting from the crystal as relaxed in r²SCAN", "program": "VASP 6.6.1", "settings": {"compare": "elements"}, "run_in": "BEEF-vdW", "as_run": ["Energies in BEEF-vdW, by VASP. Each spread is one standard deviation over its ensemble of functionals, with the structures and densities held.", "The crystal was relaxed again in BEEF-vdW, and its volume grew by 1.5%."], "by_quantity": ["formation energy: BEEF-vdW, with its ensemble's spread"], "in_general": "The crystal, its elements and competing phases are relaxed in BEEF-vdW, which has an ensemble of variants (Wellendorff et al., 2012). All variants are GGAs with the same dispersion, so their spread misses shared errors. Of our 124 nonmagnetic compounds, 65% had a measured enthalpy within one spread. BEEF-vdW's formation enthalpies averaged 0.18 eV per atom too shallow for insulators, 0.12 for carbides, nitrides and borides, and about right for intermetallics. VASP gives the energies, their parts, forces and stresses, and ASE makes the ensemble's members from the parts. Our own scripts step the structures to their minima, take differences between phases, and work out the members' spread and shares."}, "notes": ["Energies in BEEF-vdW, by VASP. Each spread is one standard deviation over its ensemble of functionals, with the structures and densities held.", "It wasn't set against any competing phase."], "structure": {"cell": {"a": 8.407, "c": 5.705}, "sites": [["Hf", "4d", "1/3", "2/3", 0], ["Hf", "6g", 0.2456, 0, 0.25], ["Sn", "6g", 0.6075, 0, 0.25]], "relaxed_in": "r²SCAN", "starting_structure": "a measured one from the Crystallography Open Database"}, "values": {"formation_energy_in_BEEF-vdW_in_eV_per_atom": -0.323, "spread_of_the_formation_energy_over_BEEF-vdW's_ensemble_in_eV_per_atom": 0.154}, "notes_on_the_results": {"notes": ["The crystal was relaxed again in BEEF-vdW, and its volume grew by 1.5%.", "Formation energy: −0.323 eV per atom, with a spread of 0.154, from hcp Hf (space group P6_3/mmc) and grey Sn (space group Fd-3m)."], "on_the_method": {"uncertainty_of_the_calculation": {"formation energy": "0.15 eV per atom"}}}, "run_times": {"this_calculation": ["VASP, BEEF-vdW single point, 2 runs (16 atoms): 59 s (36 k-points, light settings) and 3.0 min (175 k-points) on 32 vCPUs (AMD EPYC).", "The learned potential PET-OMat, finite-difference Hessian to precondition DFT's relaxation, 2 runs (16 atoms): 9 to 12 s each on 4 vCPUs (Intel Xeon).", "VASP, BEEF-vdW relaxation, 2 runs (16 atoms, 3 steps): 5.4 min (175 k-points) and 6.4 min (96 k-points) on 32 vCPUs (Intel Xeon).", "VASP, BEEF-vdW single point with its error ensemble (16 atoms, 175 k-points): 2.2 min on 32 vCPUs (Intel Xeon).", "VASP, BEEF-vdW single point with its error ensemble, 2 runs (2 atoms): 30 s (11×11×11 k-mesh) and 77 s (3,179 k-points) on 16 vCPUs (AMD EPYC).", "Together these used 10 vCPU-hours."]}}